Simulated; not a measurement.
{"formula": "BaO", "space_group": "P6_3/mmc", "property": "point defect", "of": {"defect": "C on O's site"}, "method": {"name": "HSE06 supercell at one k-point, with the atoms held where r²SCAN left them after a search in PBEsol, and corrected for its size", "program": "VASP 6.6.1, with our DFT code for the band gap and the permittivities, and pydefect 0.10.1 for the correction", "known_error": "Only two deep acceptors' levels were checked, which were 0.06 and 0.13 eV deeper than measured."}, "notes": ["Charges from +4 to −2 were calculated, in a supercell of 48 atoms whose images lie 10.1 Å apart. There, at one mean-value k-point, away from Γ, VASP relaxed 25 defect structures with PBEsol, and then, with r²SCAN, the best at each charge that the defect held. A relaxation stops, often at its first step in the second functional, once it is predicted to gain under 4 meV more in the first or 8 meV in the second, and that gain is counted. One that runs out of steps may have up to 50 meV left. The size correction (after Kumagai and Oba) uses a static permittivity of 16 to 38 by axis.", "Each charge's spin was chosen in PBEsol, at a k-point that splits degenerate levels, so a higher one may be the true one. Only the nearest neighbours are listed, so longer bonds may be left out.", "The remaining notes are on the crystal's structure and ground state.", "A real form can lie above another if it is made at high pressure or temperature. DFT can also misrank two forms, as r²SCAN puts rutile above anatase, and hcp Co above bcc.", "The gap in r²SCAN is typically 20 to 30% too narrow, by our tests."], "caution": "Some of these results are doubtful; see the notes after them.", "values": {"host_band_gap_eV": 3.81, "stable_charges": null, "transition_levels": [{"charges": "+3/+2", "above_valence_band_eV": null, "below_conduction_band_eV": null}, {"charges": "+2/+1", "above_valence_band_eV": null, "below_conduction_band_eV": null}, {"charges": "+1/0", "above_valence_band_eV": 2.12, "below_conduction_band_eV": 1.68}, {"charges": "0/-1", "above_valence_band_eV": 2.8, "below_conduction_band_eV": 1.01}, {"charges": "-1/-2", "above_valence_band_eV": 3.51, "below_conduction_band_eV": 0.3}]}, "structure": {"cell": {"a": 3.787, "c": 6.616}, "sites": [["Ba", "2c", "1/3", "2/3", 0.25], ["O", "2a", 0, 0, 0]], "relaxed_in": "r²SCAN", "starting_structure": "a calculated one from the Materials Project"}, "ground_state": {"method": "r²SCAN", "program": "our DFT code", "energy_above_hull_meV_per_atom": 15, "magnetic_order": "none"}, "notes_on_the_results": {"notes": ["VASP then ran HSE06 on seven of the defect's structures and on the perfect cell, with the atoms held. Those are the states that were stable in r²SCAN or might become so, and the hybrid hasn't tested any other charge. The valence-band top is the perfect cell's highest level, moved by r²SCAN's step from its k-point to the true top, and the gap of 3.8 eV is HSE06's by our DFT code.", "The study in r²SCAN has these doubts. The closed shell at a charge of +2 came out unstable beside a stable open one, from whose structure it wasn't started. So a lower form or spin of it may have been missed, and its energy and levels aren't settled. That charge may be the lowest in mid-gap, so the energy there isn't settled. The hybrid ran only on its structures, so a level beside a charge of +2 isn't settled here either.", "As the Fermi level rises through the gap, the defect's charge seems to go from +3 to +2, then +1, then 0, then −1, then −2. (+3/+2) isn't settled, and came out 1.57 eV above the valence-band top and 2.24 eV below the conduction-band bottom. (+2/+1) isn't settled, and came out 1.91 eV above the valence-band top and 1.89 eV below the conduction-band bottom. (+1/0) lies 2.12 eV above the valence-band top and 1.68 eV below the conduction-band bottom. (0/−1) lies 2.80 eV above the valence-band top and 1.01 eV below the conduction-band bottom. (−1/−2) lies 3.51 eV above the valence-band top and 0.30 eV below the conduction-band bottom.", "Counting from the valence-band top, the study from r²SCAN's energies, in the same gap, has (+4/+3) at 0.03 eV; (+3/+1) at 1.72 eV; (+1/0) at 1.93 eV; (0/−1) at 2.78 eV; (−1/−2) at 3.49 eV. Not all of that study's levels are settled.", "At a charge of −2, it has 6 Ba at 2.76 Å and 2 O at 3.43 Å, where O had 6 Ba at 2.74 Å and 2 O at 3.31 Å. At a charge of −1, with one unpaired electron and 67% of the atoms' spin on one C, it has 6 Ba at 2.70 to 2.83 Å and 2 O at 3.40 Å, where O had 6 Ba at 2.74 Å and 2 O at 3.31 Å. At a charge of 0, with two unpaired electrons and 72% of the atoms' spin on one C, it has 6 Ba at 2.81 to 2.89 Å and 2 O at 3.28 Å, where O had 6 Ba at 2.74 Å and 2 O at 3.31 Å. At a charge of +1, with one unpaired electron and 59% of the atoms' spin on one C, it has 1 O at 1.45 Å and 3 Ba at 2.70 to 2.76 Å, where O had 6 Ba at 2.74 Å and 2 O at 3.31 Å, and lies 0.6 Å off the site, and one O atom has moved 1.3 Å towards the defect's site. At a charge of +2, it has 1 O at 1.32 Å and 3 Ba at 2.80 to 2.88 Å, where O had 6 Ba at 2.74 Å and 2 O at 3.31 Å, and lies 0.5 Å off the site, and one O atom has moved 1.5 Å towards the defect's site.", "At a charge of +4, HSE06 leaves a force of 2.8 eV/Å, net of any in the perfect cell, on an atom of a localised state that misses being stable by 0.41 eV, so that state might gain up to some tenths of an eV by relaxing.", "HSE06 often makes so wide a gap too narrow, by a few tenths of an eV or, in the widest, by over 2 eV, so levels may lie further from one edge or both than is given, and one just inside the true gap may be missed.", "The remaining notes are on the crystal's structure and ground state.", "The crystal lies 15 meV per atom above another structure of this formula, a measured one (COD 9008599) in space group Fm-3m."]}, "run_times": {"this_property": ["Our DFT code, r²SCAN single point (4 atoms, 144 k-points): 4 s on 4 vCPUs (Intel Xeon).", "Our DFT code, HSE06 single point with band energies (4 atoms, 144 k-points, bands at 1 k-point): 7 s on 16 vCPUs (AMD EPYC).", "Our DFT code, r²SCAN single point with band energies (4 atoms, 320 k-points, bands at 4 k-points): 7 s on 4 vCPUs (Intel Xeon Platinum 8259CL).", "Our DFT code, r²SCAN DFPT Γ-point phonons, permittivity and Born charges with their ground state (4 atoms, 196 k-points, 196-point k-mesh for the density and further k-points of its own for the field's response): 15 s on 4 vCPUs (Intel Xeon 6975P-C).", "pydefect, finite-size charge corrections, 32 runs: 2 to 3 s each on 4 vCPUs (AMD EPYC), summing to 66 s.", "Its runs, timed or not, include those on the perfect crystal, and the semilocal search for the defect's structures."]}}